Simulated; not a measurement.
{"formula": "Li3ScI6", "space_group": "C2", "property": "effective masses", "method": {"name": "r²SCAN+rVV10 without spin–orbit coupling or phonons, as the bare bands' conductivity masses, averaged over each edge's carriers at 300 K", "program": "The DFT code and BoltzTraP2 26.3.1"}, "notes": ["A carrier's mass is the harmonic mean over directions.", "The distance to the next band is the least at one k-point, among the states within 0.1 eV of the edge.", "Spin–orbit coupling on its heavy atoms can change the masses markedly.", "Coordinates of k are in the reciprocal axes of the conventional cell.", "The remaining notes are on the crystal's structure and ground state.", "The gap of a halide in r²SCAN+rVV10 is typically 25 to 35% too narrow, by our tests.", "With spin–orbit coupling a gap in r²SCAN+rVV10 is usually too narrow, so it needn't be nearer the real one than the gap without."], "caution": "Some of these results are doubtful; see the notes after them.", "structure": {"cell": {"a": 7.272, "b": 12.541, "c": 7.289, "beta": 109.19}, "sites": [["Li", "2a", 0, 0, 0], ["Li", "2a", 0, 0.3429, 0], ["Li", "2b", 0, 0.5143, 0.5], ["Sc", "2a", 0, 0.6711, 0], ["I", "4c", 0.2396, 0.5081, 0.2487], ["I", "4c", 0.244, 0.8337, 0.2419], ["I", "4c", 0.253, 0.1685, 0.2393]], "relaxed_in": "r²SCAN+rVV10", "starting_structure": "a calculated one, made by putting other elements into a structure from the Materials Project or the Crystallography Open Database and relaxing it with the learned potential PET-OMat"}, "values": {"electron_mass_mₑ": 3.5, "electron_masses_by_direction_mₑ": {"at 8° from a": 2.8, "along b": 3.9, "at 8° from the normal to the ab plane": 4.1}, "electron_density_of_states_mass_mₑ": 5.7, "effective_density_of_conduction_states_at_300_K_per_cm3": 3.5e+20, "conduction_bottom_at": "zone-boundary point k = (0.5, 0.5, −0.5)", "distance_to_the_next_conduction_band_eV": 0.01, "hole_mass_mₑ": 1.4, "hole_masses_by_direction_mₑ": {"along b": 1.2, "at 7° from a": 1.3, "at 7° from the normal to the ab plane": 1.6}, "hole_density_of_states_mass_mₑ": 3.1, "effective_density_of_valence_states_at_300_K_per_cm3": 1.3e+20, "valence_top_at": "Γ", "distance_to_the_next_valence_band_eV": 0.0}, "ground_state": {"method": "r²SCAN+rVV10", "program": "dft", "energy_above_hull_meV_per_atom": 6, "magnetic_order": "none"}, "notes_on_the_results": {"on_the_method": {"known_error": "We have no test on bands as narrow as its electrons', whose masses depend strongly on the functional, and whose real carriers often hop as small polarons, while in our tests the holes' masses of nine semiconductors were 13% off HSE06's."}}, "run_times": {"this_property": ["r²SCAN+rVV10 single point with band energies, 6 runs (10 atoms, 32 k-points): from 16 s (bands at 60 k-points) to 65 s (bands at 320 k-points) on 16 vCPUs (Intel Xeon), summing to 3.8 min.", "BoltzTraP2, band interpolation and Boltzmann transport (10 atoms, 8 bands, 674 irreducible k-points): 30 s on 4 vCPUs (Intel Xeon).", "Together these used 62 vCPU-minutes."]}}